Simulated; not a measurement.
{"series": "Guests put into the same voids of amorphous Ru₄₆W₂₈N₂₆, in which only the guest changes", "guest": "V", "host": "amorphous Ru₄₆W₂₈N₂₆", "what": "One extra V atom, put in turn into each cell's roomiest void and the roomiest that lies 4.5 Å or more from that, and the lowest way that was found out of the place in which it comes to rest. That can be the site of a host atom, which it has pushed away. These are single hops, often uphill or with neighbours moving too, and not a path across the film.", "method": "Plane-wave PAW DFT in our DFT code, in neutral cells at the host's own lattice, with a Gaussian smearing of 0.1 eV and no vibrational terms. r²SCAN relaxed the atoms to about 0.025 eV/Å, and ran climbing-image elastic bands to 0.06, at the one k-point (¼, ¼, ¼) and without the program's default test that a top has only one unstable direction. Its energies are single points with a search for lower electronic states, on a shifted 2×2×2 mesh, with a smooth cutoff centred on 510 eV, and are extrapolated to no smearing. PBEsol and RPBE have the same structures, scaled to the host's volume in that functional, with no relaxation or search of their own, so a very low barrier can come out negative. They start from r²SCAN's state, or for a foreign guest from V to Ni afresh, with a moment on it.", "search": "The learned potential PET-MAD-S 1.6 let the guest fall, up to six times, to any lower state that it found within 2 Å or behind a barrier under 0.3 eV. It then pulled it in up to 16 directions until it rested in a well 2 Å or more away, and relaxed up to six of those paths. r²SCAN ran up to four of the lowest. From r²SCAN's start, another learned potential then made bands to up to 32 points around the guest, and r²SCAN ran up to three of the lowest. Where r²SCAN met a lower start, both searches proposed again from there, for up to six rounds in all. r²SCAN's lowest band from the last start that moves the guest 1.8 Å or more is given, with any that ends in a well preferred.", "definitions": "The solution energy is the cell's with the guest, less the host's and that of an atom of the guest's element. Where the host relaxed to a lower state once the guest was taken out, that state is the reference (host_settled_by_eV). The barrier is the path's top over its start, and the top over the element is the sum of those two. Any settling of the glass along the path counts in its top and end. An element's reference is its crystal, relaxed in each functional: body-centred cubic V. A rate is (kT/h) exp(−barrier/kT), with that prefactor assumed, for a guest that is already at the start. It ignores the hop back, and so is no rate of diffusion. Neighbours lie within 0.45 Å of the sum of the two covalent radii. Charges and volumes are Bader's, and are null where the program warned of unstable basins at or beside the guest, and for Be, whose charges proved erratic. Moments are Hirshfeld's, and in a host that is otherwise no magnet a small one on the cell alone may be an artefact. atoms_near lists those within 3.6 Å of the guest, by their x, y and z from it in Å. band is at the one k-point, and gives each image's distance of the guest from its start in Å, and its energy in eV. Of the other bands, an unfinished one was usually stopped as too high, so its top is no saddle, and one to no well ends under 0.05 eV below its top. band's_warnings are the program's own codes. estimated_change_at_a_relaxed_volume_eV comes from the pressures and the bulk modulus, and isn't included in any value.", "lab_check": "This missed its check. It rests on three loose measurements of Cu's activation energy, with a mark of 25% on average. The last probably includes the energy of solution, and our mean top over the element is 58% under it. We found no value that we could use for amorphous Ta–N, Ta–Si–N, Ti–Si–N, W–N or a carbide. In 32 scored cases in metallic glasses the same barrier was on average 53% off, and too low in all. So these single hops' barriers and rates shouldn't be taken for those of long-range diffusion. No solution energy was checked.", "known_errors": "Sites differ, so in nitrides and carbides a case's mean solution energy has a standard error of about 0.24 eV (34% of its typical size), and its mean barrier one of 0.23 eV (18%). In other hosts those are 0.16 eV (26%) and 0.18 eV (16%). A missed path leaves a barrier too high, and a missed site leaves a solution energy too high and usually its barrier too low. A settling of the glass that no run exposed counts as binding, and leaves a solution energy too low. The later rounds of the search lowered the first round's top by over 0.1 eV in 161 of 791 voids. In 5% of hops the motion across the top is chiefly the host's, so the barrier of the guest's own step may differ. In 15 cases, a search twice as hard from another seed moved 90 solution energies by a mean of 0.24 eV (31% of their mean size): 22 down and 14 up by over 0.1 eV, and at worst by 2.0. It moved 88 barriers by a mean of 0.29 eV (22% of their mean size): 22 down and 24 up by over 0.1 eV, and at worst by 2.5. It moved those 15 cases' mean barriers by a mean of 0.16 eV (12% of their mean size). Going from the one k-point to the mesh moved 1309 barriers of voids and vacancies by a mean of 0.05 eV (5% of their mean size), and a 3×3×3 mesh then moved 16 voids' barriers by a mean of 0.02 eV (1% of their mean size). VASP's r²SCAN, on the same structures, differed from 23 barriers by a mean of 0.005 eV (0.5% of their mean size). The test of a top's order left 13 voids' barriers unchanged, 12 of them in metallic glasses. Three more, in trial cells of nitrides, gave no comparison, as the repeat found a lower start. No larger cell was tried.", "the_host": {"cells": "3 periodic cells with no surface, chosen from four or five for a low energy and no strong Bragg peak, though so small a cell can be partly ordered or demixed. Learned potentials quenched them from the melt (NEP89, under 1 GPa, at about 9 and 30 K/ps; PET-MAD-S 1.6 at about 200 K/ps), with springs to keep hot anions from pairing. The learned PET-MAD-S 1.6 annealed each briefly and kept whichever of 400 or more local disturbances, swaps of unlike atoms among them, lowered it, and r²SCAN relaxed it to about zero stress. Such a glass can still settle further, and a deposited film can be more porous, less pure or crystalline.", "atoms_in_a_cell": {"N": 28, "Ru": 50, "W": 30}, "in_r²SCAN_without_spin": {"density_g_cm3": 13.04, "one_cell's_rough_bulk_modulus_GPa": 260, "states_at_the_Fermi_level_per_eV_and_atom": 0.58, "mean_Bader_charges_e": {"N": -1.32, "Ru": -0.07, "W": 1.34}}}, "over_the_voids": {"solution_energy_eV": {"count": 6, "r²SCAN's_range": [-1.61, -0.3], "r²SCAN's_standard_error": 0.19, "methods'_agreement_beyond_0.05_eV": {"on_each_member's_sign": {"agree": 5, "disagree": 0, "too_close_to_tell": 1}, "on_each_pair's_order": {"agree": 11, "disagree": 3, "too_close_to_tell": 1}}}, "barrier_eV": {"count": 6, "r²SCAN's_range": [0.38], "r²SCAN's_standard_error": 0.19, "methods'_agreement_beyond_0.05_eV": {"on_each_member's_sign": {"agree": 6, "disagree": 0}, "on_each_pair's_order": {"agree": 11, "disagree": 3, "too_close_to_tell": 1}}}, "top_over_the_element_eV": {"count": 6, "r²SCAN's_range": [-0.61], "r²SCAN's_standard_error": 0.3, "methods'_agreement_beyond_0.05_eV": {"on_each_member's_sign": {"agree": 4, "disagree": 0, "too_close_to_tell": 2}, "on_each_pair's_order": {"agree": 12, "disagree": 2, "too_close_to_tell": 1}}}}, "voids": [{"cell": 1, "barrier_eV": {"PBEsol": 1.36, "RPBE": 0.85}, "end_over_start_eV": {"PBEsol": 0.7, "RPBE": 0.09}, "log10_of_the_hop's_rate_per_s": {"100 °C": {"r²SCAN": -3.3, "PBEsol": -5.5, "RPBE": 1.4, "spread": 6.9}, "400 °C": {"r²SCAN": 4.2, "PBEsol": 3.0, "RPBE": 6.8, "spread": 3.8}}, "host_settled_by_eV": {"r²SCAN": 0.06}, "in_r²SCAN": {"start's_distance_from_the_void_Å": 0.3, "at_the_start": {"neighbours": {"N": {"count": 5, "shortest_Å": 1.93, "mean_Å": 2.09}, "Ru": {"count": 3, "shortest_Å": 2.94, "mean_Å": 3.12}, "W": {"count": 5, "shortest_Å": 2.65, "mean_Å": 2.83}}, "charge_e": 1.49, "volume_Å³": 8.7, "moment_μB": 0.0}, "host_atoms_displaced_over_1_Å_at_the_start": {"N": 1}, "rise_in_the_cell's_pressure_on_insertion_GPa": -0.94, "estimated_change_at_a_relaxed_volume_eV": {"solution_energy": 0.0, "barrier": -0.05}, "at_the_top": {"neighbours": {"N": {"count": 3, "shortest_Å": 1.93, "mean_Å": 1.94}, "Ru": {"count": 5, "shortest_Å": 2.4, "mean_Å": 2.7}, "W": {"count": 4, "shortest_Å": 2.68, "mean_Å": 3.11}}, "charge_e": 1.41, "volume_Å³": 8.7, "moment_μB": 0.0}, "moving_most_across_the_top": "the guest", "at_the_end": {"neighbours": {"N": {"count": 3, "shortest_Å": 1.92, "mean_Å": 2.17}, "Ru": {"count": 8, "shortest_Å": 2.4, "mean_Å": 2.8}, "W": {"count": 3, "shortest_Å": 2.59, "mean_Å": 3.08}}, "charge_e": 1.33, "volume_Å³": 8.8, "moment_μB": 0.0}, "jump_Å": 2.43, "neighbours_left_behind": 6, "other_atoms_that_moved_over_1_Å": [], "band": [[0.0, 0.0], [0.2, 0.21], [0.4, 0.16], [0.7, 0.08], [1.1, 0.91], [1.6, 1.11], [1.9, 1.08], [2.1, 0.9], [2.2, 0.72], [2.4, 0.5], [2.4, 0.5]], "band's_warnings": ["neb_end_point"], "other_bands'_tops_eV": ["1.11", "1.14", "1.23", "1.35 (unfinished)"], "moved_with_spin": true, "rise_in_the_cell's_pressure_from_start_to_top_GPa": 2.32}}, {"cell": 1, "solution_energy_eV": {"r²SCAN": -1.61, "PBEsol": -1.53, "RPBE": -1.18}, "barrier_eV": {"r²SCAN": 1.32, "PBEsol": 0.8, "RPBE": 1.22}, "top_over_the_element_eV": {"r²SCAN": -0.28, "PBEsol": -0.73, "RPBE": 0.04}, "end_over_start_eV": {"r²SCAN": 1.0, "PBEsol": 0.56, "RPBE": 0.89}, "log10_of_the_hop's_rate_per_s": {"100 °C": {"r²SCAN": -5.0, "PBEsol": 2.0, "RPBE": -3.6, "spread": 7.0}, "400 °C": {"r²SCAN": 3.2, "PBEsol": 7.1, "RPBE": 4.0, "spread": 3.9}}, "in_r²SCAN": {"start's_distance_from_the_void_Å": 0.7, "at_the_start": {"neighbours": {"N": {"count": 4, "shortest_Å": 1.97, "mean_Å": 2.01}, "Ru": {"count": 4, "shortest_Å": 2.27, "mean_Å": 2.72}, "W": {"count": 5, "shortest_Å": 2.96, "mean_Å": 3.24}}, "charge_e": 1.55, "volume_Å³": 8.6, "moment_μB": 0.0}, "host_atoms_displaced_over_1_Å_at_the_start": {}, "rise_in_the_cell's_pressure_on_insertion_GPa": 0.35, "estimated_change_at_a_relaxed_volume_eV": {"solution_energy": 0.0, "barrier": -0.01}, "at_the_top": {"neighbours": {"N": {"count": 5, "shortest_Å": 1.89, "mean_Å": 2.04}, "Ru": {"count": 4, "shortest_Å": 2.69, "mean_Å": 2.9}, "W": {"count": 4, "shortest_Å": 2.7, "mean_Å": 2.98}}, "charge_e": 1.63, "volume_Å³": 8.1, "moment_μB": 0.0, "atoms_near": "N -0.34 1.04 -1.54; N 1.90 -0.19 0.21; N 0.29 -2.05 -0.07; N -1.83 -0.46 0.87; N 0.79 1.97 0.79; Ru 1.74 -1.36 -1.54; W -2.33 0.89 -1.03; W 1.63 -1.75 1.43; Ru -0.53 -0.56 -2.76; W -0.87 -0.89 2.65; Ru -0.61 1.87 2.20; N -1.95 2.21 0.56; Ru 1.44 1.26 -2.45; N 1.15 -0.74 2.91; Ru -2.71 -1.66 -1.36; W -0.42 -3.01 -1.77"}, "moving_most_across_the_top": "the guest", "at_the_end": {"neighbours": {"N": {"count": 4, "shortest_Å": 1.92, "mean_Å": 1.95}, "Ru": {"count": 5, "shortest_Å": 2.72, "mean_Å": 2.98}, "W": {"count": 4, "shortest_Å": 2.67, "mean_Å": 2.87}}, "charge_e": 1.55, "volume_Å³": 8.3, "moment_μB": 0.3, "cell's_moment_μB": 0.4, "moment's_size_in_each_method_μB": {"r²SCAN": 0.3, "PBEsol": 0.0, "RPBE": 0.0}}, "jump_Å": 2.17, "neighbours_left_behind": 7, "other_atoms_that_moved_over_1_Å": ["N 1.0"], "band": [[0.0, 0.0], [0.4, 0.79], [1.0, 0.92], [1.1, 0.98], [1.2, 1.09], [1.8, 1.32], [2.2, 1.0]], "other_bands'_tops_eV": ["1.32", "1.32", "1.52 (unfinished)", "1.81 (unfinished)", "1.91 (unfinished)"], "moved_with_spin": true, "rise_in_the_cell's_pressure_from_start_to_top_GPa": -1.3}}, {"cell": 2, "solution_energy_eV": {"r²SCAN": -0.3, "PBEsol": -0.18, "RPBE": 0.0}, "barrier_eV": {"PBEsol": 1.99, "RPBE": 1.48}, "top_over_the_element_eV": {"PBEsol": 1.81, "RPBE": 1.48}, "end_over_start_eV": {"PBEsol": 0.86, "RPBE": 0.6}, "log10_of_the_hop's_rate_per_s": {"100 °C": {"r²SCAN": -10.9, "PBEsol": -14.0, "RPBE": -7.1, "spread": 6.9}, "400 °C": {"r²SCAN": 0.0, "PBEsol": -1.7, "RPBE": 2.1, "spread": 3.8}}, "in_r²SCAN": {"start's_distance_from_the_void_Å": 1.2, "at_the_start": {"neighbours": {"N": {"count": 2, "shortest_Å": 1.91, "mean_Å": 1.91}, "Ru": {"count": 9, "shortest_Å": 2.34, "mean_Å": 2.89}, "W": {"count": 3, "shortest_Å": 2.7, "mean_Å": 2.99}}, "charge_e": 1.34, "volume_Å³": 8.9, "moment_μB": 0.0}, "host_atoms_displaced_over_1_Å_at_the_start": {"N": 1, "Ru": 1}, "rise_in_the_cell's_pressure_on_insertion_GPa": 1.72, "estimated_change_at_a_relaxed_volume_eV": {"solution_energy": -0.05, "barrier": -0.13}, "at_the_top": {"neighbours": {"N": {"count": 2, "shortest_Å": 1.86, "mean_Å": 2.21}, "Ru": {"count": 5, "shortest_Å": 2.24, "mean_Å": 2.66}, "W": {"count": 3, "shortest_Å": 2.99, "mean_Å": 3.16}}, "charge_e": 1.22, "volume_Å³": 10.4, "moment_μB": 0.0}, "moving_most_across_the_top": "Ru, 2.2 Å from the guest", "at_the_end": {"neighbours": {"N": {"count": 2, "shortest_Å": 1.94, "mean_Å": 1.97}, "Ru": {"count": 6, "shortest_Å": 2.4, "mean_Å": 2.62}, "W": {"count": 3, "shortest_Å": 2.76, "mean_Å": 3.22}}, "charge_e": 1.33, "volume_Å³": 9.1, "moment_μB": 0.0}, "jump_Å": 2.63, "neighbours_left_behind": 8, "other_atoms_that_moved_over_1_Å": ["Ru 2.1", "N 1.8", "Ru 1.4", "W 1.4", "N 1.3", "N 1.2"], "band": [[0.0, 0.0], [0.3, 0.1], [0.6, 0.21], [0.7, 0.2], [0.9, 0.25], [1.2, 0.66], [1.4, 0.93], [1.7, 1.7], [1.9, 1.56], [2.6, 1.33], [2.6, 0.76]], "other_bands'_tops_eV": ["2.38", "2.45", "1.19 (to no well)", "2.23 (unfinished)"], "moved_with_spin": false, "rise_in_the_cell's_pressure_from_start_to_top_GPa": 1.49}}, {"cell": 2, "solution_energy_eV": {"r²SCAN": -0.78, "PBEsol": -0.87, "RPBE": -0.59}, "barrier_eV": {"r²SCAN": 1.01, "PBEsol": 1.09, "RPBE": 0.94}, "top_over_the_element_eV": {"r²SCAN": 0.23, "PBEsol": 0.22}, "end_over_start_eV": {"r²SCAN": 0.09, "PBEsol": 0.4, "RPBE": 0.15}, "log10_of_the_hop's_rate_per_s": {"100 °C": {"r²SCAN": -0.8, "PBEsol": -1.8, "RPBE": 0.2, "spread": 2.0}, "400 °C": {"r²SCAN": 5.6, "PBEsol": 5.0, "RPBE": 6.1, "spread": 1.1}}, "in_r²SCAN": {"start's_distance_from_the_void_Å": 1.0, "at_the_start": {"neighbours": {"N": {"count": 3, "shortest_Å": 1.86, "mean_Å": 1.98}, "Ru": {"count": 7, "shortest_Å": 2.38, "mean_Å": 2.83}, "W": {"count": 3, "shortest_Å": 2.51, "mean_Å": 2.77}}, "charge_e": 1.31, "volume_Å³": 8.5, "moment_μB": 0.0, "atoms_near": "N 0.49 1.78 -0.24; N -1.44 -0.06 -1.30; N 0.19 -1.60 1.40; Ru 0.47 -2.25 -0.62; W -0.49 0.22 2.45; Ru -2.59 -0.37 0.38; Ru 1.99 -0.71 1.67; W -1.12 2.01 -1.59; Ru -1.81 2.00 1.13; N 0.91 0.94 -2.70; W -0.27 -0.64 -2.93; Ru 2.75 -0.84 -0.93; Ru 1.75 2.07 1.34; Ru 2.04 1.92 -1.35"}, "host_atoms_displaced_over_1_Å_at_the_start": {}, "rise_in_the_cell's_pressure_on_insertion_GPa": 1.96, "estimated_change_at_a_relaxed_volume_eV": {"solution_energy": -0.07, "barrier": -0.02}, "at_the_top": {"neighbours": {"N": {"count": 3, "shortest_Å": 1.88, "mean_Å": 1.97}, "Ru": {"count": 6, "shortest_Å": 2.44, "mean_Å": 2.73}, "W": {"count": 4, "shortest_Å": 2.68, "mean_Å": 3.01}}, "charge_e": 1.41, "volume_Å³": 8.1, "moment_μB": 0.0, "atoms_near": "N -0.78 1.50 0.82; N -0.16 0.65 -1.86; N -1.94 -0.49 -0.48; Ru 2.24 -0.95 -0.13; Ru -0.75 -2.35 0.33; Ru 1.65 2.00 -0.26; Ru 1.01 -1.03 2.23; W -1.84 1.71 -0.94; W -1.27 -0.98 -2.34; Ru 0.80 1.72 2.14; W 1.64 0.07 -2.64; N -0.71 -2.03 2.36; Ru 0.63 -2.45 -2.15; W -1.31 -0.13 3.14; Ru -2.55 1.60 1.85; Ru -3.34 -0.78 1.00"}, "moving_most_across_the_top": "Ru, 2.6 Å from the guest", "at_the_end": {"neighbours": {"N": {"count": 3, "shortest_Å": 1.91, "mean_Å": 1.95}, "Ru": {"count": 7, "shortest_Å": 2.4, "mean_Å": 2.81}, "W": {"count": 3, "shortest_Å": 2.65, "mean_Å": 2.83}}, "charge_e": 1.44, "volume_Å³": 8.2, "moment_μB": 0.0}, "jump_Å": 3.0, "neighbours_left_behind": 8, "other_atoms_that_moved_over_1_Å": ["Ru 2.1", "Ru 1.6", "N 1.4"], "band": [[0.0, 0.0], [0.3, 0.31], [0.9, 0.28], [0.9, 0.45], [1.2, 1.08], [1.3, 0.89], [1.3, 0.52], [2.1, 0.45], [2.3, 0.27], [2.9, 0.34], [3.0, 0.13]], "other_bands'_tops_eV": ["1.51 (unfinished)", "1.53 (unfinished)", "2.11 (unfinished)", "2.14 (unfinished)", "2.17 (unfinished)"], "moved_with_spin": false, "rise_in_the_cell's_pressure_from_start_to_top_GPa": 0.23}}, {"cell": 3, "doubts": ["Some of these results are doubtful; see the notes after them."], "solution_energy_eV": {"PBEsol": -0.98, "RPBE": -0.51}, "barrier_eV": {"r²SCAN": 0.38, "PBEsol": 0.34, "RPBE": 0.33}, "top_over_the_element_eV": {"r²SCAN": -0.61, "PBEsol": -0.64, "RPBE": -0.18}, "end_over_start_eV": {"PBEsol": 0.22, "RPBE": 0.13}, "log10_of_the_hop's_rate_per_s": {"100 °C": {"r²SCAN": 7.8, "PBEsol": 8.3, "RPBE": 8.4, "spread": 0.6}, "400 °C": {"r²SCAN": 10.3, "PBEsol": 10.6, "RPBE": 10.7, "spread": 0.4}}, "host_settled_by_eV": {"r²SCAN": 0.34}, "in_r²SCAN": {"start's_distance_from_the_void_Å": 0.7, "at_the_start": {"neighbours": {"N": {"count": 4, "shortest_Å": 2.09, "mean_Å": 2.23}, "Ru": {"count": 4, "shortest_Å": 2.58, "mean_Å": 2.75}, "W": {"count": 4, "shortest_Å": 2.73, "mean_Å": 2.88}}, "charge_e": 1.33, "volume_Å³": 9.8, "moment_μB": 1.4, "cell's_moment_μB": 1.5, "moment's_size_in_each_method_μB": {"r²SCAN": 1.4, "PBEsol": 0.8, "RPBE": 1.1}, "atoms_near": "N 1.87 -0.70 -0.64; N 0.87 1.82 -0.55; N -1.56 1.33 0.52; Ru -2.38 0.01 -1.01; N -0.73 -0.03 -2.52; Ru 1.36 0.51 -2.25; W -1.72 0.11 2.11; Ru 0.17 -2.11 1.78; W 2.62 0.88 0.43; Ru 0.76 0.38 2.83; W -0.94 2.67 -0.89; W 1.25 -2.72 -0.41; N -2.26 -1.95 -0.64; N 1.83 1.87 1.96; N -1.77 -1.85 2.21; N 1.06 -2.34 -2.34"}, "host_atoms_displaced_over_1_Å_at_the_start": {"N": 1}, "rise_in_the_cell's_pressure_on_insertion_GPa": 0.49, "estimated_change_at_a_relaxed_volume_eV": {"solution_energy": -0.01, "barrier": 0.0}, "at_the_top": {"neighbours": {"N": {"count": 5, "shortest_Å": 2.05, "mean_Å": 2.41}, "Ru": {"count": 5, "shortest_Å": 2.55, "mean_Å": 2.87}, "W": {"count": 4, "shortest_Å": 2.73, "mean_Å": 3.0}}, "charge_e": 1.29, "volume_Å³": 10.1, "moment_μB": 1.7, "cell's_moment_μB": 1.8, "moment's_size_in_each_method_μB": {"r²SCAN": 1.7, "PBEsol": 0.8, "RPBE": 1.3}, "atoms_near": "N 1.98 -0.23 -0.47; N -0.60 0.48 -2.30; N -2.05 -1.33 -0.44; N -1.43 1.90 0.71; Ru -2.32 0.61 -0.85; Ru 0.36 -1.67 1.97; N 0.99 2.39 -0.43; Ru 1.48 1.03 -2.05; W 1.45 -2.30 -0.26; W -1.55 0.66 2.26; W 2.66 1.38 0.56; N 1.27 -1.85 -2.20; N -1.58 -1.31 2.39; Ru -0.98 -3.00 -0.43; Ru 0.89 0.89 3.04; W -0.81 3.21 -0.70"}, "moving_most_across_the_top": "the guest", "at_the_end": {"neighbours": {"N": {"count": 3, "shortest_Å": 1.92, "mean_Å": 1.98}, "Ru": {"count": 5, "shortest_Å": 2.46, "mean_Å": 2.72}, "W": {"count": 3, "shortest_Å": 2.54, "mean_Å": 2.8}}, "charge_e": 1.3, "volume_Å³": 9.5, "moment_μB": 0.0}, "jump_Å": 2.39, "neighbours_left_behind": 8, "other_atoms_that_moved_over_1_Å": [], "band": [[0.0, 0.0], [0.2, 0.17], [0.6, 0.39], [1.0, 0.29], [1.2, 0.29], [1.5, 0.19], [1.8, 0.31], [2.1, 0.35], [2.4, 0.3]], "band's_warnings": ["neb_end_point"], "other_bands'_tops_eV": ["1.31", "1.31 (unfinished)", "2.10 (unfinished)", "2.87 (unfinished)"], "moved_with_spin": true, "rise_in_the_cell's_pressure_from_start_to_top_GPa": -0.1}, "notes_on_the_results": {"doubts": ["The end lies under 0.05 eV below the top, on the band or in the single points, so the guest may fall straight back.", "The host settled by 0.3 eV around this guest, so its cell is no longer quite the one that other guests met."]}}, {"cell": 3, "doubts": ["Some of these results are doubtful; see the notes after them."], "solution_energy_eV": {"r²SCAN": -0.87, "PBEsol": -1.02, "RPBE": -0.64}, "barrier_eV": {"r²SCAN": 0.86, "PBEsol": 0.84, "RPBE": 0.63}, "top_over_the_element_eV": {"r²SCAN": -0.01, "PBEsol": -0.18, "RPBE": 0.0}, "end_over_start_eV": {"PBEsol": -0.37}, "log10_of_the_hop's_rate_per_s": {"100 °C": {"r²SCAN": 1.3, "PBEsol": 1.6, "RPBE": 4.4, "spread": 3.1}, "400 °C": {"r²SCAN": 6.7, "PBEsol": 6.9, "RPBE": 8.4, "spread": 1.7}}, "host_settled_by_eV": {"r²SCAN": 0.37}, "in_r²SCAN": {"start's_distance_from_the_void_Å": 0.1, "at_the_start": {"neighbours": {"N": {"count": 2, "shortest_Å": 1.95, "mean_Å": 2.0}, "Ru": {"count": 7, "shortest_Å": 2.36, "mean_Å": 2.64}, "W": {"count": 3, "shortest_Å": 2.7, "mean_Å": 3.02}}, "charge_e": 1.27, "volume_Å³": 8.7, "moment_μB": 0.0}, "host_atoms_displaced_over_1_Å_at_the_start": {"N": 2}, "rise_in_the_cell's_pressure_on_insertion_GPa": 1.36, "estimated_change_at_a_relaxed_volume_eV": {"solution_energy": -0.08, "barrier": -0.06}, "at_the_top": {"neighbours": {"N": {"count": 2, "shortest_Å": 1.85, "mean_Å": 1.86}, "Ru": {"count": 5, "shortest_Å": 2.31, "mean_Å": 2.49}, "W": {"count": 2, "shortest_Å": 2.76, "mean_Å": 3.1}}, "charge_e": 1.37, "volume_Å³": 8.6, "moment_μB": 0.0}, "moving_most_across_the_top": "the guest", "at_the_end": {"neighbours": {"N": {"count": 2, "shortest_Å": 1.88, "mean_Å": 1.9}, "Ru": {"count": 6, "shortest_Å": 2.27, "mean_Å": 2.64}, "W": {"count": 5, "shortest_Å": 2.97, "mean_Å": 3.29}}, "charge_e": 1.39, "volume_Å³": 8.8, "moment_μB": 0.0}, "jump_Å": 2.3, "neighbours_left_behind": 6, "other_atoms_that_moved_over_1_Å": ["Ru 1.4", "N 1.0"], "band": [[0.0, 0.0], [0.1, 0.12], [0.0, 0.18], [0.4, 0.62], [1.0, 0.89], [1.4, 0.81], [1.5, 0.59], [1.5, 0.13], [2.0, 0.02], [2.3, -0.32], [2.3, -0.24]], "band's_warnings": ["neb_end_point"], "other_bands'_tops_eV": ["1.01", "1.01 (unfinished)", "1.29 (unfinished)", "1.30 (unfinished)", "1.31 (unfinished)", "1.48 (unfinished)"], "moved_with_spin": true, "rise_in_the_cell's_pressure_from_start_to_top_GPa": 0.69}, "notes_on_the_results": {"doubts": ["The host settled by 0.4 eV around this guest, so its cell is no longer quite the one that other guests met."]}}], "run_times": ["a search for paths on the learned potential PET-MAD-S 1.6 (109 atoms): 4,172 s on 16 vCPUs (Intel Xeon).", "r²SCAN relaxations and elastic bands in our DFT code, for a guest in a void, 20 runs (109 atoms): 45 to 399 s each on one H100.", "searches for saddles and their ends with a learned potential, and not DFT, 9 runs (109 atoms): 69 to 209 s each on one shared H100.", "a search for paths on the learned potential PET-MAD-S 1.6, 5 runs (109 atoms): 1,250 to 2,656 s each on 4 vCPUs (AMD EPYC, Intel Xeon).", "searches for lower electronic states, and single points in r²SCAN, PBEsol and RPBE, in our DFT code, 10 runs (108 to 109 atoms): 36 to 120 s each on one H100.", "r²SCAN relaxation of an element's crystal in our DFT code (1 atoms): 10 s on 8 vCPUs (AMD EPYC).", "PBEsol relaxation of an element's crystal in our DFT code (1 atoms): 8 s on 8 vCPUs (AMD EPYC).", "RPBE relaxation of an element's crystal in our DFT code (1 atoms): 8 s on 8 vCPUs (AMD EPYC).", "searches for lower electronic states, and single points in r²SCAN, PBEsol and RPBE, in our DFT code, 2 runs (108 atoms): 39 to 40 s each on one H200."]}